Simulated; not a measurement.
{"formula": "GaCr2Se4", "space_group": "Fd-3m", "property": "electric field gradients and quadrupole couplings", "method": {"name": "r²SCAN", "program": "dft", "known_error": "In our tests on 74 crystals, none a known magnet or with a U, 83 quadrupole couplings lay typically 10% from the measured ones, but small ones can be far off, and in four salts with nearly degenerate d orbitals Fe's Mössbauer splittings were mostly 1.6 to 3 times too large."}, "notes": ["The gradients are for atoms at rest. Vzz is the tensor's principal value of largest size. A coupling is the size of eQVzz/h, for the isotope's tabulated quadrupole moment Q (Stone, IAEA, INDC(NDS)-0833, 2021).", "The gradients are those of the magnetic state, whose order, uneven filling of the orbitals or slight distortion can give a site a gradient or an asymmetry that the structure's symmetry forbids. Where it makes a site's atoms differ, the largest is given. An NQR line leaves out the hyperfine field of that order, which would split it.", "The remaining notes are on the crystal's structure and ground state.", "Without a U, r²SCAN can turn an insulating sulfide or selenide with moments into a metal, as r²SCAN did GaV₄S₈ in our tests, though most such metals had no gap in HSE06 either.", "r²SCAN can give a metal moments that are too large, or that the real one lacks, and can choose the wrong order."], "caution": "Some of these results are doubtful; see the notes after them.", "structure": {"origin_choice": 2, "cell": {"a": 10.647}, "sites": [["Ga", "8a", 0.125, 0.125, 0.125], ["Cr", "16d", 0.5, 0.5, 0.5], ["Se", "32e", 0.2591, 0.2591, 0.2591]], "relaxed_in": "r²SCAN", "starting_structure": "a calculated one from the Alexandria database"}, "values": {"sites": {"Ga": {"Vzz_1e21_V_per_m2": 0.0}, "Cr": {"Vzz_1e21_V_per_m2": -0.47, "asymmetry": 0.0, "Vzz_axis": "along ⟨111⟩", "isotope": "53Cr", "quadrupole_coupling_size_MHz": 1.71, "highest_NQR_line_MHz": 0.856}, "Se": {"Vzz_1e21_V_per_m2": 18.4, "asymmetry": 0.0}}}, "ground_state": {"method": "r²SCAN", "program": "dft", "energy_above_hull_meV_per_atom": 26, "magnetic_order": "ferromagnetic"}, "notes_on_the_results": {"notes": ["At Cr, a coarser mesh of k-points changes the gradient by 11%.", "Among the atoms of Cr, Vzz lies along 4 different directions.", "By Löwdin's projections, Cr's d orbitals hold 4.74 electrons, and dxy + dx²−y² − (dxz + dyz)/2 − dz² is −0.02, with z along the axis of Vzz. These counts move charge from anions to cations, so they compare only between sites with like neighbours, and to about 0.03 electron. A positive imbalance makes Vzz more positive, but uneven p orbitals, which aren't counted, often outweigh it.", "At Se, a coarser mesh of k-points may change the gradient by up to a quarter, or by 0.04 × 10²¹ V/m² where it is small."]}, "run_times": {"this_property": ["r²SCAN single point with electric field gradients, 2 runs (14 atoms, spin-polarised): 18 s (7×7×7 k-mesh) and 34 s (9×9×9 k-mesh) on 16 vCPUs (AMD EPYC).", "r²SCAN single point (14 atoms, 7×7×7 k-mesh, spin-polarised): 25 s on 16 vCPUs (AMD EPYC).", "Together these used 21 vCPU-minutes."]}}